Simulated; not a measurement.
{"formula": "Fe2O(CO3)2", "space_group": "C2/c", "property": "refractive index and optical absorption", "method": {"name": "r²SCAN+U+rVV10 by independent particles, moved to HSE06's gap, without excitons, local fields, phonons or spin–orbit coupling", "program": "dft", "known_error": "We have no test on magnets, and in our tests on 54 other crystals with direct gaps over 1.2 eV, it missed the refractive index measured below the gap by 3% on average."}, "notes": ["In a magnet one shift for all transitions is crude, and those within an ion's own shell, which colour many such crystals, are missing.", "The onsets share the error of HSE06's gap. In our tests on 44 magnetic insulators of 3d metals, HSE06 missed the measured gap, mostly an edge of absorption, by 0.7 eV on average, and was usually too wide.", "Coordinates of k are in the reciprocal axes of the conventional cell.", "The remaining notes are on the crystal's structure and ground state.", "In our tests on oxides, the gap in r²SCAN with a U missed measured ones by 0.5 eV on average, and was about as often too wide as too narrow.", "r²SCAN+U+rVV10 can choose the wrong magnetic order, or give one to a crystal that really has none."], "caution": "The crystal's structure or ground state is in some doubt; see the notes after the results.", "structure": {"cell": {"a": 4.856, "b": 8.625, "c": 12.906, "beta": 92.19}, "sites": [["Fe", "8f", -0.0499, 0.0861, 0.1179], ["C", "8f", 0.0664, 0.2387, 0.9052], ["O", "4e", 0, 0.0315, 0.25], ["O", "8f", 0.0607, 0.1175, 0.5592], ["O", "8f", 0.0593, 0.365, 0.6124], ["O", "8f", 0.1759, 0.2731, 0.1093]], "relaxed_in": "r²SCAN+U+rVV10 (U = 2.5 eV on Fe)", "starting_structure": "a calculated one from the Materials Project"}, "values": {"refractive_index_at_long_wavelengths": 1.8, "electronic_permittivity": 3.25, "refractive_index_at_589_nm": 1.86, "refractive_index_at_589_nm_by_polarisation": {"at 4° from a": 1.82, "along b": 1.82, "nearly perpendicular to the ab plane": 1.93}, "birefringence_at_long_wavelengths": 0.081, "birefringence_at_589_nm": 0.113, "abbe_number": 20, "onset_of_direct_absorption_at_1_per_μm_eV": 4.12, "onset_above_band_gap_eV": 0.08, "onset_of_direct_absorption_at_10_per_μm_eV": 4.32, "direct_absorption_at_589_nm_per_μm": 0, "efficiency_of_an_ideal_solar_cell_0.5_μm_thick_by_direct_absorption_percent": 0.0}, "ground_state": {"method": "r²SCAN+U+rVV10", "program": "dft", "energy_above_hull_meV_per_atom": 85, "magnetic_order": "antiferromagnetic"}, "notes_on_the_results": {"notes": ["Every transition is moved up by 1.17 eV, which makes the least direct gap 4.11 eV, as in HSE06. The band gap in HSE06 is 4.04 eV, and without phonons nothing is absorbed between the two.", "The transition across r²SCAN+U+rVV10's least direct gap, at the zone-boundary point k = (0.5, 0.5, 0), is forbidden or nearly so: its Kane energy 2|p|²/m is under 0.01 eV. No transition at that point up to 3.0 eV higher has a mean Kane energy of 1 eV.", "The polarisations' onsets lie close together: their spread, from where one reaches 1 per μm to where all do, is 0.01 eV.", "Up to 11 eV, the mean ε₂, smoothed by 0.1 eV, has peaks of 3.6 at 5.2 eV, 2.9 at 6.3 eV, 1.7 at 8.3 eV and 2.5 at 9.1 eV.", "The remaining notes are on the crystal's structure and ground state.", "The crystal's relaxation moved far from the starting structure.", "The crystal's strongest bonds, judged by their lengths, formed layers before its relaxation, and now form a three-dimensional network.", "A non-collinear magnetic order, of which none was calculated, is likely to be lower."]}, "run_times": {"this_property": ["HSE06 single point with band energies (22 atoms, 30 k-points, bands at 5 k-points, spin-polarised): 61 s on 16 vCPUs (Intel Xeon).", "r²SCAN+U+rVV10 single point with independent-particle optics (22 atoms, 192 k-points, 163 bands, k·p interpolation between the k-points, spin-polarised): 2.7 min on 16 vCPUs (Intel Xeon).", "r²SCAN+U+rVV10 single point with independent-particle optics (22 atoms, 192 k-points, 1 k-point for the optics, 54 empty bands, spin-polarised): 65 s on 16 vCPUs (AMD EPYC).", "Together these used 77 vCPU-minutes."]}}